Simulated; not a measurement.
{"material": "amorphous Dy₀.₈Mg₀.₂O₁.₄ on GaN", "family": "amorphous insulators on GaN and silicon carbide", "design": {"channel": "GaN", "host": "Dy", "guest": "Mg", "share": 0.2, "nitrogen": 0}, "what": "one cell of amorphous Dy₀.₈Mg₀.₂O₁.₄", "formula": "Dy32Mg8O56", "method": "Quenched from the melt with the learned potential PET-MAD, which also gave the vibrations, and relaxed with its cell in r²SCAN (our DFT code). The gap with vibrations is from one snapshot, so its difference from the gap at rest is noisy. A gap is at Γ. It passes over one filled level for every 20 anions, and up to as many empty ones that are spread over fewer than ten atoms. The optical permittivity is from r²SCAN in VASP.", "check_against_measurements": {"summary": "Barriers for holes were compared with 18 photoemission values from three groups, mostly of simple oxides on GaN. A change of insulator within one group's values was 0.63 eV off, against 1.03 eV for predicting no change, but among the metal oxides alone it was hardly better than predicting no change. Barriers for electrons failed the same check (1.6 eV off, no better than no change), and oxynitrides, the interface's own dipole and the other properties are unchecked.", "properties": {"barrier for holes": {"bar": "missed, with an error in a change of 0.63 eV, where 0.5 was allowed and predicting no change gives 1.03", "least_change_taken_as_resolved": "0.65 eV"}}, "failed": {"barrier for electrons": "an error in a change of 1.63 eV, against a bar of 0.50 and 1.60 for predicting no change"}}, "caveats": ["The learned potential treated Dy as Y. DFT has Dy with its 4f shell in the core, so the edges leave out any 4f levels.", "The hybrid's gaps of these glasses can miss those of real films by about 2 eV either way. Silica's is 9.9 eV against a measured 8.9 (Afanas'ev and Stesmans, 2000), and MgO's barriers on GaN are 2.3 eV for holes and 0.1 for electrons, against a measured 1.2 and 2.8 (Supardan and colleagues, 2019)."], "caution": "Some of these results are doubtful; see the notes after them.", "quench_ps": 14.7, "partly_crystallised": false, "density_g_cm3": 7.755, "optical_permittivity_zz": 3.772, "gap_ev": {"r2scan": 4.037, "hse06": 5.014, "dielectric_dependent_pbe0": 5.885, "dielectric_dependent_pbe0_with_vibrations": 5.64}, "cations": {"Dy": {"anions_around": 6.406, "median_bond_angstrom": 2.293}, "Mg": {"anions_around": 4.5, "median_bond_angstrom": 1.992}}, "largest_force_left_ev_angstrom": 0.017, "structure_from_learned_potential": {"lattice_angstrom": [[11.08, 0.0, 0.0], [0.0, 11.08, 0.0], [0.0, 0.0, 11.08]], "sites_fractional": [["Dy", 0.9993, 0.5681, 0.6836], ["O", 0.8334, 0.8115, 0.1814], ["Dy", 0.1999, 0.8082, 0.4205], ["O", 0.1231, 0.5348, 0.2581], ["O", 0.5058, 0.7634, 0.7175], ["O", 0.9514, 0.0568, 0.059], ["Dy", 0.76, 0.1284, 0.3961], ["Dy", 0.7593, 0.7454, 0.7494], ["Dy", 0.5475, 0.918, 0.861], ["Dy", 0.7189, 0.3843, 0.1785], ["Dy", 0.5626, 0.9159, 0.5595], ["Dy", 0.0174, 0.8762, 0.6627], ["Dy", 0.0972, 0.0261, 0.9191], ["O", 0.898, 0.1505, 0.5528], ["O", 0.7197, 0.5372, 0.034], ["O", 0.1454, 0.1886, 0.6237], ["Mg", 0.4733, 0.4083, 0.0192], ["O", 0.3627, 0.2885, 0.7098], ["Dy", 0.5404, 0.2195, 0.682], ["O", 0.1212, 0.8443, 0.0507], ["O", 0.1274, 0.9623, 0.5283], ["O", 0.461, 0.9933, 0.2148], ["O", 0.8505, 0.5717, 0.327], ["O", 0.6342, 0.0296, 0.0135], ["Mg", 0.8095, 0.6898, 0.0504], ["O", 0.0891, 0.2329, 0.9049], ["Dy", 0.0057, 0.9223, 0.1999], ["Mg", 0.9861, 0.6457, 0.2333], ["O", 0.8431, 0.3002, 0.3129], ["Dy", 0.7211, 0.4201, 0.8691], ["O", 0.1369, 0.719, 0.6131], ["O", 0.6155, 0.3093, 0.0281], ["O", 0.5828, 0.728, 0.1903], ["O", 0.9175, 0.4333, 0.829], ["O", 0.1297, 0.4228, 0.7064], ["Dy", 0.4771, 0.6139, 0.3134], ["O", 0.7231, 0.2245, 0.7855], ["O", 0.3723, 0.1729, 0.4814], ["O", 0.9795, 0.6158, 0.0586], ["Mg", 0.9372, 0.1972, 0.1798], ["Dy", 0.0664, 0.1266, 0.445], ["O", 0.2709, 0.0543, 0.0174], ["Mg", 0.7841, 0.0829, 0.6736], ["O", 0.7205, 0.5538, 0.7101], ["Dy", 0.0066, 0.4131, 0.005], ["O", 0.6069, 0.4594, 0.3211], ["O", 0.9197, 0.4522, 0.5477], ["Dy", 0.998, 0.2634, 0.7218], ["O", 0.3733, 0.9133, 0.4939], ["O", 0.6902, 0.7761, 0.9383], ["Dy", 0.2337, 0.6086, 0.1052], ["O", 0.3341, 0.5533, 0.6758], ["O", 0.2068, 0.6386, 0.8947], ["O", 0.0155, 0.7809, 0.3434], ["O", 0.3573, 0.4578, 0.3991], ["O", 0.3076, 0.7315, 0.2596], ["O", 0.5765, 0.3821, 0.5635], ["Dy", 0.2602, 0.3632, 0.5631], ["O", 0.417, 0.808, 0.9694], ["O", 0.8528, 0.2908, 0.0478], ["O", 0.6199, 0.2021, 0.262], ["O", 0.1867, 0.9202, 0.7725], ["Dy", 0.8, 0.1253, 0.9477], ["O", 0.5091, 0.501, 0.8666], ["Dy", 0.3112, 0.896, 0.1234], ["Dy", 0.5433, 0.657, 0.0064], ["Dy", 0.2255, 0.2375, 0.0646], ["O", 0.421, 0.5418, 0.1219], ["Dy", 0.2896, 0.7376, 0.7516], ["Mg", 0.3577, 0.0406, 0.3571], ["O", 0.6909, 0.9254, 0.3827], ["Dy", 0.6453, 0.9056, 0.1858], ["O", 0.9299, 0.0694, 0.3072], ["Dy", 0.4988, 0.1616, 0.0991], ["Dy", 0.9874, 0.4201, 0.3627], ["Mg", 0.0584, 0.7224, 0.9406], ["O", 0.3842, 0.2767, 0.9611], ["Dy", 0.5229, 0.5685, 0.6628], ["O", 0.9484, 0.7361, 0.8092], ["O", 0.4658, 0.0311, 0.7208], ["O", 0.0737, 0.3035, 0.1815], ["O", 0.3586, 0.2636, 0.22], ["O", 0.6175, 0.6619, 0.4823], ["O", 0.1975, 0.9776, 0.2883], ["Dy", 0.4881, 0.3058, 0.3791], ["O", 0.6409, 0.1076, 0.5519], ["O", 0.8683, 0.7652, 0.5797], ["O", 0.2043, 0.4351, 0.0188], ["Dy", 0.2867, 0.054, 0.6364], ["Dy", 0.2901, 0.4276, 0.8341], ["Dy", 0.7289, 0.4906, 0.4877], ["O", 0.1384, 0.3121, 0.4162], ["Mg", 0.2335, 0.3866, 0.2843], ["O", 0.9289, 0.0542, 0.7927], ["O", 0.6986, 0.9304, 0.7185], ["Dy", 0.81, 0.7614, 0.3938]]}, "structure_after_r2scan": {"lattice_angstrom": [[11.131, 0.015, 0.075], [0.015, 10.986, -0.089], [0.075, -0.089, 11.016]], "sites_fractional": [["Dy", 0.9999, 0.5654, 0.6842], ["O", 0.8343, 0.8116, 0.1833], ["Dy", 0.196, 0.804, 0.4214], ["O", 0.1261, 0.5407, 0.2579], ["O", 0.5038, 0.7627, 0.7181], ["O", 0.9478, 0.052, 0.0567], ["Dy", 0.7608, 0.13, 0.3982], ["Dy", 0.762, 0.7467, 0.749], ["Dy", 0.5439, 0.9166, 0.8616], ["Dy", 0.7181, 0.3872, 0.1786], ["Dy", 0.5621, 0.9135, 0.5618], ["Dy", 0.0171, 0.8794, 0.6633], ["Dy", 0.0979, 0.027, 0.9207], ["O", 0.8995, 0.1487, 0.552], ["O", 0.7197, 0.5375, 0.0345], ["O", 0.1443, 0.191, 0.6191], ["Mg", 0.4706, 0.4074, 0.0191], ["O", 0.3577, 0.2781, 0.7074], ["Dy", 0.5415, 0.2189, 0.6883], ["O", 0.124, 0.8389, 0.0546], ["O", 0.1298, 0.9631, 0.5298], ["O", 0.4599, 0.9943, 0.2152], ["O", 0.8492, 0.5699, 0.3217], ["O", 0.6323, 0.0295, 0.0124], ["Mg", 0.8091, 0.6895, 0.0515], ["O", 0.0922, 0.2325, 0.9043], ["Dy", 0.0049, 0.9215, 0.201], ["Mg", 0.985, 0.6467, 0.2315], ["O", 0.8387, 0.3033, 0.3152], ["Dy", 0.7229, 0.4189, 0.8697], ["O", 0.1372, 0.7167, 0.611], ["O", 0.6138, 0.3112, 0.0295], ["O", 0.5848, 0.7285, 0.1913], ["O", 0.918, 0.4319, 0.8271], ["O", 0.1298, 0.422, 0.7085], ["Dy", 0.4771, 0.6169, 0.3156], ["O", 0.7248, 0.2238, 0.7863], ["O", 0.3696, 0.1711, 0.478], ["O", 0.9779, 0.6137, 0.0565], ["Mg", 0.9319, 0.1965, 0.1767], ["Dy", 0.0713, 0.1253, 0.4406], ["O", 0.2663, 0.0543, 0.0211], ["Mg", 0.7838, 0.0815, 0.6723], ["O", 0.7224, 0.5532, 0.7094], ["Dy", 0.0074, 0.4113, 0.0036], ["O", 0.6049, 0.4615, 0.3227], ["O", 0.9217, 0.4554, 0.5433], ["Dy", 0.9967, 0.2599, 0.7217], ["O", 0.3737, 0.9086, 0.4969], ["O", 0.6901, 0.7766, 0.9397], ["Dy", 0.2354, 0.6144, 0.1025], ["O", 0.3362, 0.5479, 0.6763], ["O", 0.206, 0.6377, 0.8914], ["O", 0.0135, 0.7819, 0.345], ["O", 0.3611, 0.4629, 0.4042], ["O", 0.3091, 0.7346, 0.2606], ["O", 0.578, 0.3785, 0.5635], ["Dy", 0.2598, 0.3629, 0.563], ["O", 0.4166, 0.8055, 0.9736], ["O", 0.8505, 0.2889, 0.0427], ["O", 0.6209, 0.2016, 0.2613], ["O", 0.187, 0.9202, 0.7723], ["Dy", 0.7983, 0.1198, 0.9448], ["O", 0.5107, 0.4978, 0.865], ["Dy", 0.3102, 0.8969, 0.1257], ["Dy", 0.5448, 0.6564, 0.0073], ["Dy", 0.2262, 0.2399, 0.0693], ["O", 0.4204, 0.5435, 0.1243], ["Dy", 0.2882, 0.7358, 0.7469], ["Mg", 0.3589, 0.0326, 0.3613], ["O", 0.6889, 0.928, 0.3816], ["Dy", 0.6451, 0.9079, 0.1854], ["O", 0.9298, 0.072, 0.3064], ["Dy", 0.4991, 0.1632, 0.0997], ["Dy", 0.9898, 0.4191, 0.3566], ["Mg", 0.0575, 0.7207, 0.9402], ["O", 0.3843, 0.2733, 0.9584], ["Dy", 0.5254, 0.5662, 0.6635], ["O", 0.9493, 0.7379, 0.8086], ["O", 0.466, 0.0303, 0.7208], ["O", 0.0654, 0.3058, 0.1777], ["O", 0.362, 0.2737, 0.2175], ["O", 0.6224, 0.665, 0.4844], ["O", 0.1949, 0.9795, 0.2918], ["Dy", 0.4889, 0.3054, 0.381], ["O", 0.6405, 0.1063, 0.5553], ["O", 0.8668, 0.7747, 0.5782], ["O", 0.2056, 0.4363, 0.0209], ["Dy", 0.2873, 0.0576, 0.6377], ["Dy", 0.2891, 0.4235, 0.8334], ["Dy", 0.7315, 0.4888, 0.4856], ["O", 0.1427, 0.3147, 0.4114], ["Mg", 0.2422, 0.3988, 0.2876], ["O", 0.9315, 0.0529, 0.7898], ["O", 0.6962, 0.9322, 0.7243], ["Dy", 0.8059, 0.762, 0.3928]]}, "notes_on_the_results": {"known_limit": "Against 12 measured cases on GaN and SiC, ten of this method's conduction edges were within about 0.8 eV, as often high as low. MgO's was about 3 eV too low, and that of an oxide of Al and Ti 1.5 eV too high. So a change in the barrier for electrons between insulators was no better than predicting none. Where our DFT code holds a lanthanide's 4f shell in the core, it uses pslibrary's PAW files with an added f projector. That projector was set by agreement with VASP, so a repeat in VASP isn't wholly independent. "}, "run_times": ["r²SCAN and HSE06 on the channel's crystal in our DFT code (4 atoms): 11 s on 16 vCPUs (Intel Xeon).", "melt, quench and vibrations of the glass with PET-MAD, 6 runs (96 atoms): 2,315 to 2,962 s each on 4 vCPUs (AMD EPYC).", "r²SCAN relaxation of the glass in our DFT code, 6 runs (96 atoms): 80 to 726 s each on 16 vCPUs (AMD EPYC, Intel Xeon).", "levels of the glass in our DFT code, once with HSE06 and twice with dielectric-dependent PBE0, 6 runs (96 atoms): 178 to 301 s each on 16 vCPUs (AMD EPYC, Intel Xeon).", "melt and quench of the insulator on the channel with PET-MAD, 10 runs (285 atoms): 971 to 2,263 s each on 16 vCPUs (AMD EPYC, Intel Xeon).", "r²SCAN relaxation of the stack in our DFT code, 10 runs (375 atoms): 327 to 1,827 s each on 16 vCPUs (AMD EPYC, Intel Xeon)."]}